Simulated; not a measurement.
{"formula": "Yb3H8", "space_group": "P-31m", "property": "relaxed structure and formation energy", "method": {"name": "r²SCAN", "program": "our DFT code", "known_error": "On compounds other than oxides and halides in our tests, it missed measured formation enthalpies by 0.06 eV per atom and volumes by 1.6% on average. Its competing phases and elements may have used any of our builds. Put on one zero, their energies agreed within 0.13 meV per atom in nine of ten, but about one magnetic run in fifty ended in another state."}, "notes": ["The values with spin–orbit coupling rest on a further run, with no atom moved and the spins started along c. All the others leave it out. In our tests on six compounds, our DFT code and VASP differed by 0.01 eV per atom on average in the coupling's effect on the formation energy.", "The hull is built from a list of measured and predicted phases of these elements, in the same method. Most of those were relaxed by a learned potential and then loosely by DFT, which in a few left the potential's cell as it was.", "The states at the Fermi level are averaged over about 0.1 eV.", "The formation energy leaves out zero-point energy, which matters with so much hydrogen.", "A label such as Yb1 counts that element's sites, in the structure's order.", "The measured crystal that matches it was made under high pressure, and may be only metastable at normal pressure.", "The formation energy is relative to fcc Yb and H₂ molecules.", "Our list of phases has no other structure of this formula, so none was compared.", "r²SCAN binds trivalent Yb too weakly, by about 0.6 eV for each Yb atom beyond its usual error, and divalent YbCl₂ by 0.4, in our tests against measurement. It also puts Yb's filled 4f levels too high, which narrows the gap of a compound of divalent Yb or closes it.", "r²SCAN can give a metal moments that are too large, or that the real one lacks, and can choose the wrong order."], "caution": "Some of these results are doubtful; see the notes after them.", "structure": {"cell": {"a": 6.291, "c": 9.006}, "sites": [["Yb", "1a", 0, 0, 0], ["Yb", "2c", "1/3", "2/3", 0], ["Yb", "6k", 0.3178, 0, 0.3233], ["H", "2e", 0, 0, 0.3756], ["H", "4h", "1/3", "2/3", 0.2552], ["H", "6k", 0.2521, 0, 0.8169], ["H", "6k", 0.3488, 0, 0.5742], ["H", "6k", 0.3506, 0, 0.0794]], "relaxed_in": "r²SCAN", "before_relaxation": {"source": "a measured one, of the deuterated compound, from the Crystallography Open Database", "space_group": "P-31m", "cell": {"a": 6.34, "c": 9.001}, "sites": [["Yb", "1a", 0, 0, 0], ["Yb", "2c", "1/3", "2/3", 0], ["Yb", "6k", 0.3449, 0, 0.3316], ["H", "2e", 0, 0, 0.359], ["H", "4h", "1/3", "2/3", 0.219], ["H", "6k", 0.238, 0, 0.823], ["H", "6k", 0.3098, 0, 0.5776], ["H", "6k", 0.357, 0, 0.074]]}}, "values": {"formation_energy_eV_per_atom": -0.621, "energy_above_hull_meV_per_atom": 22, "cohesive_energy_eV_per_atom": 2.87, "band_gap_eV": 0.0, "states_at_fermi_level_per_eV_per_atom": 1.04, "unenhanced_sommerfeld_coefficient_mJ_per_K2_per_mol_of_atoms": 2.46, "density_g_per_cm3": 8.51, "volume_Å3_per_atom": 9.35, "magnetic_order": "ferrimagnetic", "kind_of_order_is_decided_in_this_method": false, "net_moment_μB_per_formula_unit": 0.22, "formation_energy_with_spin_orbit_eV_per_atom": -0.644, "band_gap_with_spin_orbit_eV": 0.0, "states_at_fermi_level_with_spin_orbit_per_eV_per_atom": 1.06, "dimensions_of_bonding": 3, "is_polar": false, "nearest_neighbours_Å": {"Yb–H": 2.05, "H–H": 2.18}, "neighbours": {"Yb1": "12 H (6 at 2.29 and 6 at 2.32 Å) and 12 Yb (6 at 3.53 and 6 at 3.63 Å) [distorted YbH₁₂ icosahedron]", "Yb2": "8 H (6 at 2.17 and 2 at 2.30 Å) and 12 Yb (6 at 3.62 and 6 at 3.63 Å) [YbH₈ cube]", "Yb3": "10 H at 2.05 to 2.30 Å and 11 Yb at 3.46 to 3.76 Å", "H1": "3 Yb at 2.05 Å", "H2": "4 Yb (3 at 2.23 and 1 at 2.30 Å)", "H3": "2 H at 2.18 Å and 3 Yb (2 at 2.22 and 1 at 2.29 Å)", "H4": "3 H (1 at 2.24, 1 at 2.27 and 1 at 2.32 Å) and 4 Yb (1 at 2.27, 1 at 2.29 and 2 at 2.30 Å)", "H5": "4 Yb (2 at 2.17, 1 at 2.21 and 1 at 2.32 Å)"}, "lowest_mixture_of_other_formulas": [{"formula": "Yb2H5", "space_group": "I4_1/amd", "share_of_atoms": 0.955, "formation_energy_eV_per_atom": -0.674, "structure_is_by_analogy": true}, {"formula": "H2", "share_of_atoms": 0.045}], "energy_above_that_mixture_meV_per_atom": 22}, "measured": ["Measured at an unlisted temperature: a = 6.340 Å and c = 9.001 Å (Auffermann, Zeitschrift für anorganische und allgemeine Chemie 628, 1615, 2002; COD 1525591). That crystal had deuterium in place of hydrogen. That crystal was made under high pressure. The relaxed volume is 1.5% smaller. In the measured cell, the relaxed fractional coordinates put every atom but H within 0.19 Å of its measured place, and every H within 0.33 Å.", "Measured: volume 9.50 Å³/atom (diffraction)."], "notes_on_the_results": {"notes": ["DFT reaches this structure both by itself and after a learned potential has taken the relaxation's first steps. No distortion of lower symmetry was looked for, except any that an order of spins or orbitals brings, so the crystal may be unstable against one.", "Through its 12 H, Yb1 shares faces with 6 Yb, and edges with 6 Yb. Through its 8 H, Yb2 shares edges with 12 Yb. Through its 10 H, Yb3 shares faces with 3 Yb, and edges with 9 Yb.", "The relaxed crystal is itself among the listed phases, and the Materials Project or the COD lists a sample in its space group.", "The magnetic order is undecided, since the lowest states are too close to rank with confidence.", "In its magnetic order, a distortion shifts atoms by up to 0.01 Å, which is averaged out in the structure that is given."]}, "run_times": {"relaxation_and_ground_state": ["The learned potential PET-MAD, first guess at the structure, which DFT may not use (33 atoms): 20 s on 4 vCPUs (AMD EPYC).", "Our DFT code, r²SCAN single point, 2 runs (33 atoms, spin-polarised): 3.0 min (48 k-points) and 9.8 min (24 k-points) on 4 vCPUs (AMD EPYC).", "Our DFT code, r²SCAN single point, 14 runs (spin-polarised): from 58 s (33 atoms, 144 k-points, light settings) to 31 min (66 atoms, 72 k-points, light settings) on 16 vCPUs (AMD EPYC), summing to 2.3 h.", "Our DFT code, r²SCAN relaxation, 2 runs (33 atoms, spin-polarised): 3.9 min (48 k-points, 6 steps) and 8.4 min (144 k-points, 9 steps) on 16 vCPUs (AMD EPYC).", "Our DFT code, r²SCAN single point, 40 runs: from 7 s (33 atoms, 144 k-points, light settings) to 4.5 min (33 atoms, 384 k-points, spin-polarised) on 16 vCPUs (AMD EPYC), summing to 40 min.", "Our DFT code, r²SCAN relaxation, 3 runs (33 atoms, spin-polarised): from 69 s (144 k-points, 4 steps) to 5.6 min (384 k-points, 5 steps) on 16 vCPUs (AMD EPYC), summing to 12 min.", "Our DFT code, r²SCAN single point with band energies, 3 runs (33 atoms, 384 k-points, spin-polarised): from 4.8 min to 6.9 min (both of those: bands at 217 k-points) on 16 vCPUs (AMD EPYC), summing to 17 min.", "Our DFT code, r²SCAN single point with density of states (33 atoms, 75 k-points, 600-point k-mesh for the density of states, spin-polarised): 2.0 min on 16 vCPUs (AMD EPYC).", "Our DFT code, r²SCAN+SOC single point with density of states (33 atoms, 75 k-points, 600-point k-mesh for the density of states): 7.6 min on 16 vCPUs (AMD EPYC).", "Together these used 63 vCPU-hours."]}}